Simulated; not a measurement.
{"film": "amorphous In–Ga–Zn oxide (In:Ga:Zn = 5:1:6)", "defect": "one added H", "series": "Added H atoms in amorphous In–Ga–Zn oxide (In:Ga:Zn = 5:1:6), from site to site", "method": "Plane-wave PAW DFT in our DFT code, at the one k-point (¼, ¼, ¼) and at the film's own fixed lattice. r²SCAN found the structures, with the middle of a smooth cutoff at 330 eV in the searches and then at 540 eV. HSE06, DD-PBE0 and HISS are single points at those structures, at 510 eV. DD-PBE0 has 1/ε∞ = 0.256 of exact exchange, by the film's calculated ε∞, and HISS is a double range-separated hybrid. An even number of electrons was relaxed without spin, and then tested for a lower magnetic state in r²SCAN, but in the hybrids only at saddles with a narrow gap. \"HSE06, relaxed\" is no single point, but has each structure converged again in HSE06. At each charge DFT relaxed starting structures about the site, and for a full shell that stayed there a learned potential proposed more. The lowest form at the site was taken, which needn't be the lowest in the cell. Where hops were searched, it then settled, step by step, into any lower minimum that it reaches with its electrons kept, either over less than 0.2 eV or, if that minimum is no hop away, by a way no higher than its lowest hop. Values are for the settled form unless they say otherwise. H was searched throughout one sphere, of radius 3.5 Å about an O, so its forms lie at different places. At +1 it's a hydroxyl. At −1 it was searched as H⁻ on metal, and separately as a hydroxyl beside two electrons that metals trap within 4.2 Å of the H, and a level takes the lower of those in each method unless it says otherwise. That second search mostly began by drawing two metals together as the O between them made way. It had no learned potential, hops or settling, so how fast its form arises is unknown, and charge 0 wasn't started from it. A formation energy has the Fermi level at the conduction edge, counts O from ½O₂ and H from ½H₂ at rest, and has Kumagai and Oba's correction for a charge's images. A level (q/q′) is the Fermi level at which those charges tie. Levels are counted from the same method's conduction edge in the perfect cell, with its atoms at rest, so a negative one is in the gap and a positive one in the band. That edge is at Γ, from a 2×2×2 mesh. Electrons that spread over more than a quarter of the atoms are the band's, and give no value. Atoms' shares and charges, lengths and harmonic wavenumbers are r²SCAN's. A free energy adds the ideal gas and three modes for each atom that comes or goes, and no other change in the film's vibrations or edges. To see whether the glass itself had relaxed, each full shell's form was undone, with any missing O put back in the best of up to 25 holes. A form one hop away wasn't, and may include such a gain. It's the end of one of the lowest few hops, and others may end lower. In, Ga and Zn count as bonded to O within 2.65, 2.35 and 2.5 Å, and to H within 2.45, 2.2 and 2.25. A bond to O is broken or made if it passes that by 0.15 Å on both sides. Coordinates are in Å from the O, the vacant site, the H or the middle of two H.", "film's_making": "The film is modelled by 7 cubic, periodic and stoichiometric cells of 162 atoms, with no surface and no hydrogen of their own. A learned potential cooled each from a melt, at 10 K/ps from 1,900 to 700 K, at no pressure. 1 more of this film's cells was dropped for beginning to crystallise. r²SCAN relaxed the cells to zero pressure, though a cube keeps a shear stress of about 1 GPa, and aged them: it put a vacancy (neutral, and +2) or a proton at each O, or a hydride beside each metal atom, relaxed, undid that and relaxed again, and kept any form that was over 0.04 eV lower with no O–O or metal–metal bond. A wider search can still find lower ones. A sputtered or ALD film isn't made so, and its structure may differ.", "known_errors": "At 34 sites r²SCAN's search was repeated with twice the effort and another seed. Of their 60 forms, 49 kept their energy within 0.05 eV. Seven came out lower, by up to 0.4 eV (about 30% of r²SCAN's gap), and four higher, by up to 0.75. Forms in five compositions were relaxed again in cells eight times as large, in r²SCAN at the lower cutoff and with no new search. Some bare vacancies then gave their electrons to the band, and fell by 0.4 to 1.5 eV (30% of r²SCAN's gap or more), so the small cell can hold forms that a film wouldn't. They were all three neutral ones whose filled level lay within 0.3 eV of the conduction edge, three of 13 from there to 0.7, and seven of nine at +1 within 0.6, but none of 13 deeper forms. With electrons kept at the defect, 39 levels moved by 0.05 eV (root mean square; 4% of that gap), and 81 formation energies by 0.06, but 20 others, in which more than five atoms move over 0.5 Å, by 0.18 (15%). At the same structures, 16 r²SCAN levels differed in VASP by 0.04 eV, and 40 formation energies by 0.07 (root mean squares; 3 and 5% of the gap). From each method's conduction edge, 29 levels lay on average 0.57 eV higher in r²SCAN than in the RPA with G₀W₀'s edge, and 0.40 higher in HSE06 (19 and 14% of G₀W₀'s gap). DD-PBE0's and HISS's differed from the RPA's by 2 and 5% of it (root mean squares), though their gaps are 17% wider. Those tests were made before the hydroxyl was searched at −1. With about twice the starts its energy stayed within 0.05 eV at 17 of 24 sites, fell at six, by up to 0.3 eV (about 25% of r²SCAN's gap), and rose at one, by 0.4. A site then also starts from the whole cell's other minima, which lowered about one in eight, by a median of 0.3 eV and up to 1.2. Others may be missed by as much. In cells eight times as large, 20 forms with two electrons trapped beside one H were relaxed again too. Five of the nine whose filled level lay over r²SCAN's conduction edge or within 0.3 eV of it gave them to the band, but none of 11 deeper ones. With their electrons kept, their levels moved by 0.05 eV (root mean square; 3% of r²SCAN's gap). With the hydroxyl, 13 r²SCAN levels differed in VASP by 0.02 eV (2% of the gap), and 11 lay on average 0.57 eV over the RPA's, HSE06's 0.36 over, DD-PBE0's 0.04 under and HISS's 0.06 over (19, 12, 1 and 2% of G₀W₀'s gap). The correction for images puts its whole charge at the H, which by a model of two point charges lowers its level by about 0.02 eV.", "lab_check": "We found no measured thermodynamic level or formation energy of this defect in an amorphous film, so those and their trends with composition are unchecked. r²SCAN and HSE06 make H a shallow donor in crystalline ZnO, In₂O₃ and β-Ga₂O₃, as H or muonium is observed to be, while DD-PBE0 and HISS put its (+1/−1) level 0.3 eV under β-Ga₂O₃'s conduction edge. In dense amorphous InGaZnO₄ each method makes the lowest H⁺ stabler than the lowest H⁻ up to the conduction edge, in all eight cells, and in HSE06 no neutral atom was stable at any of 58 sites, as measured carriers and muons imply. A hydroxyl beside two trapped electrons, which was searched after that check, is stabler than the cell's lowest H⁺ at the edge in one of them in DD-PBE0 and HISS, and in none in r²SCAN or HSE06. With no bar set, H⁻'s filled level there (at the 50 or so sites where it stood out from the valence band) was on average 27% shallower in HSE06 than a measured state that grows with H but may be OH's, and 3 to 6% deeper in HISS and DD-PBE0. Five of hydrogen's harmonic wavenumbers in crystalline ZnO and In₂O₃ were 5.3% from measured ones in r²SCAN (root mean square, with the stretches' anharmonicity taken out), which just misses our bar of 5%. HSE06's gap of amorphous InGaZnO₄ is 21% under measured ones, and DD-PBE0's and HISS's are 8 to 9% over.", "cell": {"atoms": "In30 Ga6 Zn36 O90", "side_Å": 12.75, "film's_density_g/cm³": 6.14}, "site": "cell 6, site 133, an O that was chosen at random, apart from its cell's others", "cell's_gap_eV": {"r²SCAN": 1.11, "HSE06": 2.22, "DD-PBE0": 2.97, "HISS": 3.1, "HSE06, relaxed": 2.29}, "calculated_static_permittivity_in_the_correction": 13.6, "charges": [{"charge": "+1", "starting_structures": "54, of which 9 went to another place or bonding", "hydrogen_is": "a hydroxyl", "hydrogen": [{"nearest_O_Å": 0.971, "next_O_Å": 2.31, "between_those_O_Å": 2.89, "nearest_O's_metals": "In at 2.18 Å (5 O), In at 2.22 Å (6 O), In at 2.55 Å (6 O)", "Bader_charge_e": 0.58}], "from_the_chosen_site_Å": 1.0, "film's_change": {"furthest_move": "Ga by 0.77 Å", "move_over_0.5_Å": "1 Ga and 1 O", "bonds_broken": "2 In–O and 1 Ga–O", "bonds_made": "2 In–O and 1 Ga–O"}, "atoms_within_3.5_Å_xyz": "H 0.00 0.00 0.00; O 0.48 0.62 -0.57; O -0.01 0.42 2.27; O -0.94 -1.84 -1.16; In -0.15 -0.20 -2.54; In 0.15 2.32 1.30; In 2.59 0.67 -0.01; Zn 1.31 -1.12 2.35; Ga -1.04 -2.72 0.41; O -2.15 0.60 -1.92; O -2.62 -0.50 1.47; O -1.82 2.49 0.57; In -3.02 0.87 -0.02; O 0.31 -2.74 1.69; O 2.18 2.09 1.45; Ga -1.67 -0.04 2.95; O 2.98 -0.94 1.31", "H's_wavenumbers_cm⁻¹": [3667, 860, 692], "formation_energy_eV": {"r²SCAN": -1.01, "HSE06": -0.92, "DD-PBE0": -0.6, "HISS": -0.69, "HSE06, relaxed": -0.89}, "of_which_the_images'_correction_in_r²SCAN_eV": 0.1}, {"charge": "0", "searched_without": "any start from the hydroxyl beside trapped electrons, which with one electron may be a form too, and the lowest", "starting_structures": "2, of which 2 gave electrons to the conduction band", "no_form": "r²SCAN found none here, and the hybrids weren't tried."}, {"charge": "−1", "searched_as": "H⁻ on metal", "starting_structures": "45, of which 18 gave electrons to the conduction band and 1 went to another place or bonding", "hydrogen_is": "H on metal", "hydrogen": [{"nearest_O_Å": 2.196, "its_metals": "In at 1.77 Å (5 O), In at 1.90 Å (5 O)", "Bader_charge_e": -0.4}], "from_the_chosen_site_Å": 2.22, "film's_change": {"furthest_move": "O by 0.83 Å", "move_over_0.5_Å": "4 O", "bonds_broken": "1 In–O and 1 Zn–O", "bonds_made": "3 In–O and 2 Zn–O"}, "atoms_within_3.5_Å_xyz": "H 0.00 0.00 0.00; In -0.41 -1.69 0.35; In 1.63 0.49 -0.84; O -1.01 1.92 0.32; O 0.89 -0.88 -2.22; O 0.17 -1.10 2.37; O -2.55 -0.92 0.69; In -2.62 0.88 -0.52; O 0.54 1.71 -2.18; O 2.40 1.52 0.79; O 2.76 -1.09 0.53; O -2.02 -0.10 -2.29; Ga -0.41 0.26 -3.09; O 1.15 -3.10 -0.41; O -1.71 -2.72 -1.14; In 2.24 -0.91 2.53", "H's_wavenumbers_cm⁻¹": [1698, 1075, 612], "highest_filled_Kohn–Sham_level_with_over_8%_on_H,_where_near_or_over_the_valence_edge_eV": {"r²SCAN": -0.66, "HSE06": -1.53, "DD-PBE0": -2.27, "HISS": -2.34, "HSE06, relaxed": -1.6}, "formation_energy_eV": {"r²SCAN": 1.78, "HSE06": 1.52, "DD-PBE0": 1.18, "HISS": 1.02, "HSE06, relaxed": 1.48}, "of_which_the_images'_correction_in_r²SCAN_eV": 0.14, "to_add_for_a_free_energy_eV": {"for its H, against 0.05 bar of H₂": {"100 °C": 0.33}}}, {"charge": "−1", "searched_as": "a hydroxyl beside two trapped electrons", "starting_structures": "99, of which 72 gave electrons to the conduction band and 7 trapped their charge elsewhere in the film", "hydrogen_is": "a hydroxyl", "hydrogen": [{"nearest_O_Å": 1.003, "next_O_Å": 1.59, "between_those_O_Å": 2.58, "nearest_O's_metals": "In at 2.14 Å (5 O), In at 2.18 Å (6 O), In at 2.59 Å (6 O)", "Bader_charge_e": 0.62}], "trapped_electrons": {"of_the_highest_filled_level": "In with 3 O has 25% (and gains 0.76 e), In with 5 O has 10% (and gains 0.30 e)", "closest_of_those_metals": "In–In at 2.98 Å, against 3.40 in the perfect film"}, "from_the_chosen_site_Å": 1.03, "film's_change": {"furthest_move": "O by 1.92 Å", "move_over_0.5_Å": "8 O, 1 Zn and 1 Ga", "bonds_broken": "5 In–O and 3 Zn–O", "bonds_made": "3 In–O and 4 Zn–O"}, "atoms_within_3.5_Å_xyz": "H 0.00 0.00 0.00; O 0.44 0.58 -0.69; O -0.48 -0.81 1.28; In -0.24 -0.31 -2.56; In 2.54 0.57 -0.27; O -0.96 -2.05 -1.34; In 0.12 2.37 1.16; Ga -0.91 -2.48 0.45; Zn 1.37 -1.53 2.08; O -2.25 0.45 -1.95; O -1.83 2.42 0.36; In -3.01 0.65 0.13; Ga -1.27 -0.08 2.81; O 2.12 2.06 1.10; O 0.19 1.16 3.01; O 2.94 -1.06 1.02", "H's_wavenumbers_cm⁻¹": [2944, 1170, 1027], "trapped_electrons'_Kohn–Sham_level_eV": {"r²SCAN": -0.04, "HSE06": -0.55, "DD-PBE0": -1.23, "HISS": -1.0, "HSE06, relaxed": -0.67}, "formation_energy_eV": {"r²SCAN": 1.46, "HSE06": 1.21, "DD-PBE0": 0.9, "HISS": 1.01, "HSE06, relaxed": 1.17}, "of_which_the_images'_correction_in_r²SCAN_eV": 0.07, "relaxed_at_+1,_in_r²SCAN_at_the_lower_cutoff": {"over_the_form_given_at_+1_eV": 0.46, "film's_furthest_atom_from_its_first_place_Å": 0.87}}], "level_(+1/−1)_from_the_conduction_edge_eV": {"r²SCAN": 1.23, "HSE06": 1.07, "DD-PBE0": 0.75, "HISS": 0.85, "HSE06, relaxed": 1.03}, "that_level_with_each_form_at_−1_eV": {"searched as H⁻ on metal": {"r²SCAN": 1.4, "HSE06": 1.22, "DD-PBE0": 0.89, "HISS": 0.86, "HSE06, relaxed": 1.18}, "searched as a hydroxyl beside two trapped electrons": {"r²SCAN": 1.23, "HSE06": 1.07, "DD-PBE0": 0.75, "HISS": 0.85, "HSE06, relaxed": 1.03}}, "stable_charge_at_the_conduction_edge,_before_any_hop": {"r²SCAN": "+1", "HSE06": "+1", "DD-PBE0": "+1", "HISS": "+1", "HSE06, relaxed": "+1"}, "those_methods_agree_on_it": true, "notes": ["At charge +1, the film doesn't go back once the defect is undone, but in r²SCAN stays 0.09 eV over where it began.", "In the first form at −1, the film doesn't go back once the defect is undone, but in r²SCAN stays 0.07 eV over where it began.", "In the second form at −1, in r²SCAN, the highest filled level lies over the conduction edge or within 0.3 eV of it, so in a larger cell the band may take its electrons.", "In the second form at −1, the film doesn't go back once the defect is undone, but in r²SCAN stays 0.07 eV over where it began."], "note_on_the_runs": "A run of rough relaxations has up to four, with the time of all and the steps of the longest.", "run_times": ["rough r²SCAN relaxations of a search, in our DFT code, 31 runs (162 to 163 atoms): 48 to 521 s each on 8 vCPUs (AMD EPYC).", "relaxations with a learned potential, and not DFT, 2 runs (163 atoms): 6 to 8 s each on one shared H100.", "r²SCAN relaxation and single point, in our DFT code, 7 runs (162 to 163 atoms): 145 to 472 s each on 8 vCPUs (AMD EPYC, Intel Xeon).", "single points in HSE06, DD-PBE0, HISS, with the search for lower states, in our DFT code, 3 runs (162 to 163 atoms): 37 to 60 s each on one H200.", "HSE06 relaxation and single point, in our DFT code, 3 runs (162 to 163 atoms): 23 to 27 s each on one H200.", "r²SCAN force constants by finite differences, in our DFT code, 3 runs (163 atoms): 298 to 460 s each on 8 vCPUs (AMD EPYC, Intel Xeon).", "the molecule H₂ in each method, in our DFT code (2 atoms): 73 s on one H200.", "rough r²SCAN relaxations of a search, in our DFT code, 27 runs (162 to 163 atoms): 138 to 2,704 s each on 4 vCPUs (AMD EPYC, Intel Xeon).", "single points in HSE06, DD-PBE0, HISS, with the search for lower states, in our DFT code (163 atoms): 1,556 s on 16 vCPUs (Intel Xeon).", "HSE06 relaxation and single point, in our DFT code (163 atoms): 476 s on 16 vCPUs (AMD EPYC).", "single points in r²SCAN, HSE06, DD-PBE0, HISS, with the search for lower states, in our DFT code (162 atoms): 116 s on one H200.", "single points in HSE06, with the search for lower states, in our DFT code (162 atoms): 39 s on one H200."]}